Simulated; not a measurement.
{"material": "A stack of MoS₂, MoS₂ and WS₂, from the bottom, stacked as AbA BcB AbA", "series": ["A stack of MoS₂, MoS₂ and WS₂, from the bottom: the stacking changes"], "method": "Plane-wave PAW DFT in VASP, with static nuclei and a dipole correction, for a free-standing stack. It's relaxed in r²SCAN+rVV10 at 380 eV and 12×12 k-points, and again in each of rev-vdW-DF2, optB86b-vdW and LDA, on that method's own lattice. The layers are strained to one lattice, at which their tensions cancel, so there is no moiré. HSE06-D3(BJ) gives single points on the r²SCAN+rVV10 structures, at 350 eV and 9×9 k-points. Levels are generalised Kohn–Sham ones, on the mesh and the lines of symmetry, or for HSE06 on its mesh and at the main method's edges and valleys. Spin–orbit coupling is left out unless it's named, and starts with spin were tried in r²SCAN+rVV10. Each layer's type of structure is assumed, and it may never have been made in that form. The stacking is chosen, and keeps its threefold symmetry. It needn't be the lowest. The FFT grids are set by hand, so that compared runs share them, and VASP warns wherever one is under its accurate size.", "definitions": "A stacking's letters are its planes' sites from the bottom, with capitals for the anions and a space between layers. Two layers are parallel if the sites run the same way from the first plane of each to its second. The binding energy is against the layers alone on the same lattice, per area of one interface, and a spacing is between the facing planes of atoms. The potential's step is the electrostatic potential in the vacuum above less that below, and so is positive where the dipole points up. An electron's vacuum level is that much higher below than above. The polarisation is the dipole per area, which is ε₀ times the step. The moved electrons are those that cross the middle of a gap as the layers are put together.", "known_errors": ["Against measurements, r²SCAN+rVV10's mean absolute error, as a share of their mean, is 16% for the steps of BN's and four dichalcogenides' parallel stacks of 2 to 6 layers (chiefly Wang et al., arXiv:2108.07659, and Cao et al., arXiv:2407.20303; 14 values, mostly too low; 18% in changes between like cases, with 13 of 16 the right way; mark met); 0.3% for hexagonal layers' lattice constants, against their bulk crystals' (11 values, mostly too high; 2.2% in changes between like cases, with 53 of 53 the right way; mark met); 1.6% for the distances between layers' middles, against their bulk crystals' (13 values, mostly too high; 3.4% in changes between like cases, with 67 of 67 the right way; mark met). The marks are our own, and were set beforehand.", "r²SCAN+rVV10's steps are 10% off measured ones in bilayers and 20% in thicker stacks, for BN and dichalcogenides. It puts MoS₂'s above those of WS₂, MoSe₂ and WSe₂, where the one study of all four puts it lowest.", "The LDA has no long-range dispersion. Its binding energies in an early sample of bilayers differ from r²SCAN+rVV10's by 34% (144 cases, mostly below, and 50% at worst).", "Band edges and gaps weren't checked against measurements. These methods' gaps, HSE06's included, are usually under a free layer's quasiparticle gap."], "layers": [{"layer": "MoS₂", "structure": "trigonal prismatic (H)", "r²SCAN+rVV10": {"own_lattice_constant_A": 3.171, "strain_percent": 0.02, "size_of_its_own_step_V": 0.0}}, {"layer": "WS₂", "structure": "trigonal prismatic (H)", "r²SCAN+rVV10": {"own_lattice_constant_A": 3.173, "strain_percent": -0.04, "size_of_its_own_step_V": 0.0}}], "each_layer_against_the_one_below": ["parallel", "parallel"], "lattice_constant_A": {"r²SCAN+rVV10": 3.172, "rev-vdW-DF2": 3.166, "optB86b-vdW": 3.164, "LDA": 3.124}, "binding_energy_meV_per_A2": {"r²SCAN+rVV10": 21.99, "LDA": 12.64}, "spacings_from_the_bottom_A": {"r²SCAN+rVV10": [3.102, 3.116], "rev-vdW-DF2": [3.017, 3.032], "optB86b-vdW": [3.036, 3.051], "LDA": [2.89, 2.913]}, "potential's_step_mV": {"r²SCAN+rVV10": 30.9, "rev-vdW-DF2": 34.9, "optB86b-vdW": 33.9, "LDA": 38.8, "HSE06-D3(BJ)": 22.8}, "methods_agree_on_its_sign": "yes", "polarisation_pC_per_m": {"r²SCAN+rVV10": 0.274, "rev-vdW-DF2": 0.309, "optB86b-vdW": 0.3, "LDA": 0.344, "HSE06-D3(BJ)": 0.202}, "electrons_moved_up_across_each_gap_1e12_per_cm2": {"r²SCAN+rVV10": [1.7, -2.59]}, "gap_eV": {"r²SCAN+rVV10": 1.13, "rev-vdW-DF2": 1.089, "rev-vdW-DF2 with spin–orbit coupling": 1.049, "optB86b-vdW": 1.119, "LDA": 0.98, "HSE06": 1.525}, "valence_and_conduction_edges_against_the_vacuum_above_eV": {"r²SCAN+rVV10": [-5.485, -4.356], "rev-vdW-DF2": [-5.488, -4.399], "rev-vdW-DF2 with spin–orbit coupling": [-5.485, -4.436], "optB86b-vdW": [-5.463, -4.344], "LDA": [-5.372, -4.392], "HSE06": [-5.722, -4.197]}, "their_places": {"r²SCAN+rVV10": ["Γ, with 14%, 55% and 31% on the layers from the bottom", "K, with 100%, 0% and 0% on the layers from the bottom"], "rev-vdW-DF2 with spin–orbit coupling": ["Γ, with 16%, 57% and 27% on the layers from the bottom", "0.53 of the way from Γ to K, with 46%, 41% and 13% on the layers from the bottom"], "HSE06": ["Γ, with 13%, 53% and 34% on the layers from the bottom", "K, with 100%, 0% and 0% on the layers from the bottom"]}, "r²SCAN+rVV10_structure": {"cell_A": [[2.747, -1.586, 0.0], [2.747, 1.586, 0.0], [0.0, 0.0, 30.0]], "fractional_positions": {"S": "0.0000 0.0000 0.2404; 0.0000 0.0000 0.3443; 0.3333 0.3333 0.4477; 0.3333 0.3333 0.5515; 0.0000 0.0000 0.6554; 0.0000 0.0000 0.7598", "Mo": "0.3333 0.3333 0.2923; 0.6667 0.6667 0.4996", "W": "0.3333 0.3333 0.7076"}}, "run_times": ["r²SCAN+rVV10 relaxation in VASP, 8 runs (3 atoms): 49 to 117 s each on 8 vCPUs (AMD EPYC, Intel Xeon).", "r²SCAN+rVV10 relaxation in VASP, 5 runs (3 to 9 atoms): 91 to 619 s each on 16 vCPUs (AMD EPYC).", "r²SCAN+rVV10 single point and bands in VASP (9 atoms): 274 s on 16 vCPUs (Intel Xeon).", "rev-vdW-DF2 relaxation in VASP, 11 runs (3 to 9 atoms): 27 to 206 s each on 8 vCPUs (AMD EPYC, Intel Xeon).", "rev-vdW-DF2 single point and bands in VASP (9 atoms): 139 s on 16 vCPUs (AMD EPYC).", "rev-vdW-DF2 single point and bands with spin–orbit coupling in VASP (9 atoms): 596 s on 32 vCPUs (AMD EPYC).", "optB86b-vdW relaxation in VASP, 11 runs (3 to 9 atoms): 33 to 184 s each on 8 vCPUs (AMD EPYC, Intel Xeon).", "optB86b-vdW single point and bands in VASP (9 atoms): 80 s on 16 vCPUs (Intel Xeon).", "LDA relaxation in VASP, 11 runs (3 to 9 atoms): 14 to 215 s each on 8 vCPUs (AMD EPYC, Intel Xeon).", "LDA single point and bands in VASP (9 atoms): 167 s on 16 vCPUs (AMD EPYC).", "r²SCAN+rVV10 single points with spin in VASP (9 atoms): 440 s on 16 vCPUs (AMD EPYC).", "r²SCAN+rVV10 single points of the layers, together and alone, in VASP (9 atoms): 291 s on 16 vCPUs (AMD EPYC).", "HSE06-D3(BJ) single point in VASP (9 atoms): 4,348 s on 32 vCPUs (AMD EPYC)."]}